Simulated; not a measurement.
{"material": "HfO2 with La on 12.5% of the cation sites and F on 6.25% of the anion sites, stress-free", "series": ["Fluorite oxides with 4 La on cation sites and 4 F on anion sites, in a cell of 32 formula units, stress-free: the host changes", "HfO2 with 4 X on cation sites and 4 F on anion sites, in a cell of 32 formula units, stress-free: the element X changes", "HfO2 with n La on cation sites and n F on anion sites, in a cell of 32 formula units, stress-free: the number n changes"], "method": "Plane-wave PAW DFT in our DFT code, with static nuclei, in a neutral periodic cell of 32 formula units, Hf28La4O60F4. Structures were searched with the learned potential PET-MAD, which also proposed the steps, and relaxed on r²SCAN+rVV10's forces at the k-point (¼, ¼, ¼). Values in r²SCAN, PBEsol and LDA are each relaxed again in that functional, on its own lattice, and HSE06's are single points on the r²SCAN+rVV10 structures. Energies, gaps and charges are taken on four k-points that include Γ, after a search for lower electronic states, which also tries spin in the main method, and in the others if the gap is narrow. A gap is between the last filled and the first empty level there, a defect's included. The smooth cutoff is centred at 570 eV, or 510 eV in HSE06. The cell's edges are free and its angles held, but for the monoclinic phase's own. The polar phase's long axis is a, its polar and spacer layers alternate along b, and its polar axis is c. Space groups are those of the pure oxides. Each phase was tested for a plateau by relaxing its atoms further, towards 0.001 eV/Å, and then its cell if they moved, and any fall of over 0.5 meV per formula unit was kept. The cations are in one fixed quasi-random arrangement. Coordinations are Hoppe's effective ones, with their weighted bond lengths. PET-MAD tried each compensating vacancy or guest anion on each site in turn, separately in each stress-free phase. The search for the tetragonal phase leans against forms in which Hf and Zr lose their eighth bond, and of two searches for a sevenfold phase, one that keeps it whole is preferred to one that half collapses. Two cells' levels are lined up by the mean electrostatic potential at their O atoms. There is no vibrational, surface or interface energy.", "known_errors": ["The checks against measurements give mean differences, for r²SCAN+rVV10 unless another method is named. Our marks were set beforehand. A value's is in brackets, and changes between compositions or stresses have to be within 50% of their size, with 80% going the right way.", "The polar phase's lattice constants, against measured ones of HfO2 with Ce, Y or Zr and of ZrO2: 0.6% off on 16 values (mark 1%). This met our marks.", "The HSE06 gap, against a film of Hf0.5Zr0.5O2: 6% too high on 1 value (mark 10%). This met our marks.", "The tetragonal phase's energy over the monoclinic's at 0 K, against the heats of that change in hot HfO2 and ZrO2: 28% too high on 2 values (mark 30%); the change is 98% off. This missed our marks.", "Whether the dopants with which one lab found a high remanent polarisation (Y, La, Sr, Ba, Nd, Sm and Er) favour polar over monoclinic HfO2, at 6.25%, more than those with a low one (Al, Ga, In, Mg, Co and Ni): 42 of 42 pairs go the right way. This met our marks. The order within either group wasn't tested.", "Which way HfO2's phases move with more Y, Sr, Ba, Mg or Ce, against experiment: 5 of 6 go the right way. This met our marks. The wrong one is Mg's.", "Other dopants weren't checked, nor the effects of vacancies or strain.", "VASP's r²SCAN+rVV10 differs by 6% on 23 energies (of 36 meV per formula unit on average).", "In undoped crystals, on 33 energies (of 47 meV per formula unit on average), the differences from the RPA are 6% for r²SCAN+rVV10, 33% for r²SCAN, 13% for PBEsol, 35% for LDA and 50% for HSE06.", "A doped cell's stress-free phases are searched twice, the second time harder. So a lower form may remain.", "Another quasi-random arrangement of the dopants changed 84 energies between phases by 24% on average, and 28 meV per formula unit at most."], "doubts": ["Some of these results are doubtful; see the notes after them."], "energy_over_the_polar_phase_meV_per_formula_unit": {"monoclinic (P2₁/c)": {"r²SCAN+rVV10": -18.0, "r²SCAN": -35.3, "PBEsol": -34.1, "LDA": -19.9, "HSE06": -49.4, "methods_agree_on_the_sign": "yes"}, "antipolar orthorhombic (Pbca)": {"r²SCAN+rVV10": -7.8, "r²SCAN": -5.1, "PBEsol": -6.4, "LDA": -7.2, "HSE06": -4.2, "methods_agree_on_the_sign": "yes"}, "tetragonal (P4₂/nmc)": {"r²SCAN+rVV10": 15.6, "r²SCAN": 17.2, "PBEsol": 12.0, "LDA": 6.1, "HSE06": 14.4, "methods_agree_on_the_sign": "yes"}, "non-polar orthorhombic (Pbcn)": {"r²SCAN+rVV10": 39.1, "r²SCAN": 2.9, "PBEsol": 37.7, "HSE06": -15.8, "methods_agree_on_the_sign": "no among these, but there is no value in LDA"}}, "lowest_of_these": {"r²SCAN+rVV10": "monoclinic", "r²SCAN": "monoclinic", "PBEsol": "monoclinic", "LDA": "monoclinic", "HSE06": "monoclinic"}, "r²SCAN+rVV10_over_the_polar_phase_in_two_other_quasi_random_arrangements_searched_once_meV_per_formula_unit": [{"monoclinic": -20.5, "antipolar": -16.7, "tetragonal": 14.9, "Pbcn": 54.4}, {"monoclinic": -15.5, "antipolar": -5.7, "tetragonal": 19.4, "Pbcn": 31.6}], "changes": {"from": "HfO2, stress-free", "the monoclinic (P2₁/c) phase's energy over the polar phase's, in meV per formula unit": {"r²SCAN+rVV10": 26.2, "r²SCAN": 26.4, "PBEsol": 26.7, "LDA": 29.7, "HSE06": 19.9, "methods_agree_on_the_sign": "yes"}, "the antipolar orthorhombic (Pbca) phase's energy over the polar phase's, in meV per formula unit": {"r²SCAN+rVV10": 12.0, "r²SCAN": 10.9, "PBEsol": 10.3, "LDA": 11.4, "HSE06": 9.2, "methods_agree_on_the_sign": "yes"}, "the tetragonal (P4₂/nmc) phase's energy over the polar phase's, in meV per formula unit": {"r²SCAN+rVV10": -65.7, "r²SCAN": -65.5, "PBEsol": -63.3, "LDA": -62.2, "HSE06": -62.8, "methods_agree_on_the_sign": "yes"}, "the non-polar orthorhombic (Pbcn) phase's energy over the polar phase's, in meV per formula unit": {"r²SCAN+rVV10": -26.8, "r²SCAN": -17.5, "PBEsol": -24.9, "HSE06": -11.7, "methods_agree_on_the_sign": "yes among these, but there is no value in LDA"}, "the polar phase's gap, in eV": {"r²SCAN+rVV10": -0.24, "r²SCAN": -0.22, "PBEsol": -0.2, "LDA": -0.23, "HSE06": -0.23, "methods_agree_on_the_sign": "yes"}, "the polar phase's last filled and first empty levels, in eV": {"HSE06": [-0.01, -0.24]}}, "phases": {"polar orthorhombic (Pca2₁)": {"search": "PET-MAD relaxed 251 starts, of which 251 kept this phase, and r²SCAN+rVV10 refined 18.", "r²SCAN+rVV10": {"a_b_c_A": [5.302, 5.097, 5.155], "volume_per_cation_site_A3": 34.83, "by_element": {"La": {"coordination": 7.1, "bond_A": 2.4, "bader_charge_e": 2.16}, "Hf": {"coordination": 6.7, "bond_A": 2.133, "bader_charge_e": 2.73}, "O": {"coordination": 3.3, "bond_A": 2.144, "bader_charge_e": -1.36}, "F": {"coordination": 2.6, "bond_A": 2.205, "bader_charge_e": -0.81}}, "mean_anion_shifts_from_fluorite_A": {"tetragonal_along_a": 0.337, "polar_along_c": 0.27, "antipolar_along_c": 0.277}, "rms_shift_from_the_pure_phase_A": 0.17}, "r²SCAN": {"a_b_c_A": [5.32, 5.11, 5.17]}, "PBEsol": {"a_b_c_A": [5.296, 5.095, 5.151]}, "LDA": {"a_b_c_A": [5.246, 5.053, 5.107]}, "gap_eV": {"r²SCAN+rVV10": 4.74, "r²SCAN": 4.76, "PBEsol": 4.18, "LDA": 4.14, "HSE06": 5.91}, "lowest_sites_found": [{"what": "F", "bonded_sites": ["Hf", "Hf", "La"], "nearest_dopant_A": 2.0}, {"what": "F", "bonded_sites": ["Hf", "Hf", "Hf"], "nearest_dopant_A": 3.5}, {"what": "F", "bonded_sites": ["Hf", "Hf", "La"], "nearest_dopant_A": 2.2}, {"what": "F", "bonded_sites": ["Hf", "Hf", "Hf"], "nearest_dopant_A": 4.4}]}, "monoclinic (P2₁/c)": {"search": "PET-MAD relaxed 251 starts, of which 251 kept this phase, and r²SCAN+rVV10 refined 18.", "r²SCAN+rVV10": {"a_b_c_A": [5.371, 5.21, 5.212], "angles_deg": [90.0, 90.0, 98.7], "volume_per_cation_site_A3": 36.04, "by_element": {"La": {"coordination": 6.8, "bond_A": 2.377, "bader_charge_e": 2.17}, "Hf": {"coordination": 6.6, "bond_A": 2.129, "bader_charge_e": 2.72}, "O": {"coordination": 3.3, "bond_A": 2.141, "bader_charge_e": -1.36}, "F": {"coordination": 2.6, "bond_A": 2.251, "bader_charge_e": -0.81}}}, "r²SCAN": {"a_b_c_A": [5.389, 5.227, 5.224], "angles_deg": [90.0, 90.0, 98.8]}, "PBEsol": {"a_b_c_A": [5.365, 5.21, 5.213], "angles_deg": [90.0, 90.0, 99.0]}, "LDA": {"a_b_c_A": [5.311, 5.161, 5.174], "angles_deg": [90.0, 90.0, 99.0]}, "gap_eV": {"r²SCAN+rVV10": 4.79, "r²SCAN": 4.81, "PBEsol": 4.22, "LDA": 4.17, "HSE06": 5.94}, "last_filled_and_first_empty_levels'_shifts_from_the_polar_phase_eV": {"HSE06": [-0.04, -0.02]}, "lowest_sites_found": [{"what": "F", "bonded_sites": ["Hf", "Hf", "La"], "nearest_dopant_A": 2.2}, {"what": "F", "bonded_sites": ["Hf", "Hf", "La"], "nearest_dopant_A": 2.1}, {"what": "F", "bonded_sites": ["Hf", "Hf", "La"], "nearest_dopant_A": 2.2}, {"what": "F", "bonded_sites": ["Hf", "Hf", "La"], "nearest_dopant_A": 2.2}]}, "antipolar orthorhombic (Pbca)": {"search": "PET-MAD relaxed 251 starts, of which 251 kept this phase, and r²SCAN+rVV10 refined 18.", "r²SCAN+rVV10": {"a_b_c_A": [5.284, 5.091, 5.152], "volume_per_cation_site_A3": 34.65, "by_element": {"La": {"coordination": 7.0, "bond_A": 2.387, "bader_charge_e": 2.17}, "Hf": {"coordination": 6.7, "bond_A": 2.137, "bader_charge_e": 2.73}, "O": {"coordination": 3.3, "bond_A": 2.146, "bader_charge_e": -1.36}, "F": {"coordination": 2.6, "bond_A": 2.225, "bader_charge_e": -0.81}}}, "r²SCAN": {"a_b_c_A": [5.295, 5.106, 5.168]}, "PBEsol": {"a_b_c_A": [5.278, 5.09, 5.149]}, "LDA": {"a_b_c_A": [5.235, 5.047, 5.104]}, "gap_eV": {"r²SCAN+rVV10": 4.72, "r²SCAN": 4.72, "PBEsol": 4.15, "LDA": 4.12, "HSE06": 5.89}, "last_filled_and_first_empty_levels'_shifts_from_the_polar_phase_eV": {"HSE06": [-0.05, -0.08]}, "lowest_sites_found": [{"what": "F", "bonded_sites": ["Hf", "Hf", "La"], "nearest_dopant_A": 2.1}, {"what": "F", "bonded_sites": ["Hf", "Hf", "La"], "nearest_dopant_A": 2.0}, {"what": "F", "bonded_sites": ["Hf", "Hf", "Hf"], "nearest_dopant_A": 3.6}, {"what": "F", "bonded_sites": ["Hf", "Hf", "La"], "nearest_dopant_A": 2.1}]}, "tetragonal (P4₂/nmc)": {"search": "PET-MAD relaxed 283 starts, of which 268 kept this phase, and r²SCAN+rVV10 refined 18.", "r²SCAN+rVV10": {"a_b_c_A": [5.167, 5.176, 5.192], "volume_per_cation_site_A3": 34.71, "by_element": {"La": {"coordination": 7.9, "bond_A": 2.438, "bader_charge_e": 2.15}, "Hf": {"coordination": 6.7, "bond_A": 2.137, "bader_charge_e": 2.73}, "O": {"coordination": 3.3, "bond_A": 2.152, "bader_charge_e": -1.37}, "F": {"coordination": 2.8, "bond_A": 2.25, "bader_charge_e": -0.81}}, "rms_shift_from_the_pure_phase_A": 0.37, "share_of_Hf_and_Zr_with_eight_bonds_of_those_that_vacancies_allow": 0.29}, "r²SCAN": {"a_b_c_A": [5.182, 5.19, 5.208]}, "PBEsol": {"a_b_c_A": [5.162, 5.172, 5.185]}, "LDA": {"a_b_c_A": [5.115, 5.125, 5.137]}, "gap_eV": {"r²SCAN+rVV10": 4.7, "r²SCAN": 4.71, "PBEsol": 4.17, "LDA": 4.17, "HSE06": 5.88}, "last_filled_and_first_empty_levels'_shifts_from_the_polar_phase_eV": {"HSE06": [-0.13, -0.16]}, "lowest_sites_found": [{"what": "F", "bonded_sites": ["Hf", "Hf", "Hf", "Hf"], "nearest_dopant_A": 4.2}, {"what": "F", "bonded_sites": ["Hf", "Hf", "Hf", "Hf"], "nearest_dopant_A": 4.2}, {"what": "F", "bonded_sites": ["Hf", "Hf", "Hf", "Hf"], "nearest_dopant_A": 4.4}, {"what": "F", "bonded_sites": ["Hf", "Hf", "Hf", "Hf"], "nearest_dopant_A": 4.1}]}, "non-polar orthorhombic (Pbcn)": {"search": "PET-MAD relaxed 251 starts, of which 251 kept this phase, and r²SCAN+rVV10 refined 18.", "r²SCAN+rVV10": {"a_b_c_A": [5.699, 5.007, 5.256], "volume_per_cation_site_A3": 37.5, "by_element": {"La": {"coordination": 6.5, "bond_A": 2.396, "bader_charge_e": 2.19}, "Hf": {"coordination": 5.8, "bond_A": 2.086, "bader_charge_e": 2.73}, "O": {"coordination": 2.8, "bond_A": 2.094, "bader_charge_e": -1.37}, "F": {"coordination": 2.9, "bond_A": 2.273, "bader_charge_e": -0.81}}}, "r²SCAN": {"a_b_c_A": [5.748, 5.006, 5.282]}, "PBEsol": {"a_b_c_A": [5.7, 5.006, 5.251]}, "gap_eV": {"r²SCAN+rVV10": 5.25, "r²SCAN": 5.25, "PBEsol": 4.66, "HSE06": 6.42}, "last_filled_and_first_empty_levels'_shifts_from_the_polar_phase_eV": {"HSE06": [-0.26, 0.26]}, "lowest_sites_found": [{"what": "F", "bonded_sites": ["Hf", "Hf", "La"], "nearest_dopant_A": 2.1}, {"what": "F", "bonded_sites": ["Hf", "La", "La"], "nearest_dopant_A": 2.0}, {"what": "F", "bonded_sites": ["Hf", "Hf", "La"], "nearest_dopant_A": 2.2}, {"what": "F", "bonded_sites": ["Hf", "Hf", "La"], "nearest_dopant_A": 2.0}]}}, "r²SCAN+rVV10_structure_of_the_polar_phase": {"cell_A": [[10.603, 0.0, 0.0], [0.0, 10.194, 0.0], [0.0, 0.0, 10.309]], "fractional_positions": {"La": "0.0087 0.9954 0.0076; 0.2364 0.5044 0.2567; 0.5017 0.5010 0.5073; 0.4981 0.7525 0.7597", "Hf": "0.0165 0.0082 0.4988; 0.9934 0.2378 0.2538; 0.9808 0.2452 0.7498; 0.0150 0.5067 0.9967; 0.0108 0.5073 0.5089; 0.9804 0.7408 0.2525; 0.9819 0.7403 0.7469; 0.2387 0.0077 0.2558; 0.2238 0.0208 0.7487; 0.2644 0.2316 0.9864; 0.2663 0.2405 0.5012; 0.2317 0.5126 0.7516; 0.2661 0.7373 0.0025; 0.2475 0.7384 0.5004; 0.5206 0.0066 0.0024; 0.5271 0.0298 0.4981; 0.4917 0.2328 0.2426; 0.4847 0.2414 0.7538; 0.5175 0.5016 0.9983; 0.4863 0.7437 0.2395; 0.7389 0.0099 0.2500; 0.7352 0.0129 0.7420; 0.7638 0.2371 0.9920; 0.7745 0.2473 0.4939; 0.7261 0.5241 0.2550; 0.7385 0.5059 0.7517; 0.7673 0.7325 0.9952; 0.7655 0.7459 0.5001", "O": "0.1478 0.1499 0.1323; 0.1226 0.1487 0.3773; 0.1285 0.1497 0.6234; 0.1239 0.1511 0.8663; 0.0508 0.4023 0.1703; 0.1758 0.4114 0.4608; 0.0642 0.4138 0.6911; 0.1831 0.4058 0.9353; 0.1183 0.6595 0.1195; 0.1044 0.6496 0.3857; 0.1251 0.6474 0.6276; 0.1158 0.6388 0.8722; 0.0714 0.9121 0.2145; 0.1908 0.9184 0.4417; 0.0663 0.9110 0.6764; 0.1938 0.8948 0.9063; 0.3888 0.1061 0.1201; 0.3775 0.0983 0.3716; 0.3825 0.1140 0.6204; 0.3675 0.0990 0.8686; 0.4014 0.3380 0.3872; 0.3269 0.3490 0.6707; 0.4317 0.3337 0.9284; 0.3937 0.6116 0.1210; 0.3638 0.6456 0.3755; 0.3554 0.6219 0.6309; 0.3620 0.5972 0.8845; 0.3160 0.8417 0.1881; 0.4316 0.8408 0.9620; 0.6383 0.1416 0.1205; 0.6238 0.1531 0.3676; 0.6349 0.1633 0.6167; 0.6161 0.1412 0.8721; 0.5646 0.4084 0.1779; 0.6896 0.4045 0.4152; 0.5729 0.4086 0.7089; 0.6855 0.4032 0.9380; 0.6307 0.6482 0.1258; 0.6215 0.6608 0.3678; 0.6514 0.6387 0.6255; 0.6297 0.6289 0.8859; 0.5722 0.9149 0.1835; 0.6840 0.9180 0.4267; 0.5718 0.9370 0.6655; 0.6770 0.9003 0.9155; 0.8763 0.1294 0.1342; 0.8718 0.1068 0.3755; 0.8846 0.1081 0.6218; 0.8572 0.1146 0.8653; 0.9362 0.3439 0.4208; 0.8241 0.3467 0.6671; 0.9307 0.3375 0.9280; 0.8755 0.6045 0.1256; 0.8626 0.6104 0.3756; 0.8851 0.6104 0.6256; 0.8703 0.5933 0.8744; 0.8268 0.8525 0.1648; 0.9303 0.8440 0.4305; 0.8163 0.8457 0.6744; 0.9210 0.8214 0.9145", "F": "0.3304 0.3315 0.1503; 0.4406 0.8543 0.4425; 0.3126 0.8628 0.6613; 0.8090 0.3509 0.1791"}}, "notes_on_the_results": {"doubts": ["The cell that is listed as tetragonal is so only on average. It has distorted with the cell's own period, and only 29% of the Hf and Zr that could have eight bonds keep them. An undistorted tetragonal phase would lie higher.", "In LDA, the Pbcn phase relaxed to a structure nearer to the polar phase. It ended 0.17 Å rms from the pure polar phase, with 0 atoms over 0.7 Å from its sites, and 11% of the way to another variant of it."]}, "run_times": ["one phase's search with PET-MAD, and its r²SCAN+rVV10 relaxations in our DFT code, 20 runs (96 atoms): 848 to 6,406 s each on 8 vCPUs (AMD EPYC, Intel Xeon).", "tighter r²SCAN+rVV10 relaxations of the phases in our DFT code, 15 runs (96 atoms): 56 to 272 s each on 8 vCPUs (AMD EPYC, Intel Xeon).", "r²SCAN+rVV10 single points in our DFT code, with a search for lower electronic states and Bader charges (96 atoms): 5,020 s on 8 vCPUs (Intel Xeon).", "the phases, bands and saddle relaxed again in r²SCAN, in our DFT code, with steps from PET-MAD (96 atoms): 5,231 s on 8 vCPUs (Intel Xeon).", "tighter r²SCAN relaxations of the phases in our DFT code (96 atoms): 405 s on 8 vCPUs (AMD EPYC).", "r²SCAN single points in our DFT code, with a search for lower electronic states (96 atoms): 887 s on 8 vCPUs (AMD EPYC).", "the phases, bands and saddle relaxed again in PBEsol, in our DFT code, with steps from PET-MAD (96 atoms): 3,941 s on 8 vCPUs (Intel Xeon).", "tighter PBEsol relaxations of the phases in our DFT code (96 atoms): 288 s on 8 vCPUs (AMD EPYC).", "PBEsol single points in our DFT code, with a search for lower electronic states (96 atoms): 238 s on 8 vCPUs (AMD EPYC).", "the phases, bands and saddle relaxed again in LDA, in our DFT code, with steps from PET-MAD (96 atoms): 4,894 s on 8 vCPUs (Intel Xeon).", "tighter LDA relaxations of the phases in our DFT code (96 atoms): 213 s on 8 vCPUs (AMD EPYC).", "LDA single points in our DFT code, with a search for lower electronic states (96 atoms): 171 s on 8 vCPUs (AMD EPYC).", "HSE06 single points in our DFT code, with a search for lower electronic states, 3 runs (96 atoms): 25 to 113 s each on one H100.", "r²SCAN+rVV10 single points in our DFT code, with a search for lower electronic states, 3 runs (96 atoms): 286 to 502 s each on 8 vCPUs (Intel Xeon)."]}